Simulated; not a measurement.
{"material": "amorphous Ni₆₃B₃₇", "family": "amorphous metals", "design": {"base": "Ni", "second": "B", "second_percent": 37, "third": null, "third_percent": 0, "fourth": null, "fourth_percent": 0}, "nominal_atomic_percent": {"B": 37.0, "Ni": 63.0}, "method": "One cell of this glass, which learned potentials quenched from the melt and DFT then relaxed. One cell's values scatter about the glass's. So fast a quench leaves more disorder than a real glass has, and the composition may really crystallise or unmix. VASP then calculated the cells in r²SCAN at one k-point, without spin. A cell counts as relaxed if no force is over 0.15 eV/Å. For the moduli, our DFT code relaxed the atoms of this cell further, to a tolerance of 0.01 eV/Å, in r²SCAN at one k-point, at VASP's volume and with spin treated as in VASP. No atom moved by more than 0.03 Å. Our DFT code then relaxed the atoms again under each of six strains, at ±1%. A cell gives no moduli if an atom then moves by over 0.15 Å. One k-point is coarse for a metal, so a finer mesh could move the moduli either way. The moduli are Voigt's averages, an upper bound. Neighbours are counted within the mean of their solid-angle shells (but within 0.4 Å of the sum of their covalent radii for a pair of B or P with B, Si, P or Ge), and their means are over the atoms. The mean bond length averages each kind of bond's median. The formation energy is from the elements' crystals and molecules, whose runs had their own cutoff and k-meshes, with no correction.", "check_against_measurements": {"summary": "Against measurements on amorphous metals, this method's mean error, and its root-mean-square error in a change, were: density 3% high and 9% (31 cases); Young's modulus 9% low and 17% (58 cases, and 2 with no value). Over amorphous materials of all sorts, they were 1% high and 2% for 50 bond lengths, and 1% high and 13% for 53 coordination numbers. No formation energy or thermal conductivity was compared. Magnetisations were compared almost only for alloys rich in Fe, Co and Ni. The spins start parallel, so a dilute alloy can keep a moment here and really be no ferromagnet, as Co₄₅Y₅₅ did, with 0.12 T. Moduli for which DFT relaxed the atoms under strain, as here, weren't compared with measurements. In those that were, a learned potential proposed how the atoms shift, which relaxes them less fully, and so gives stiffer values. So this record's method is probably further below measured moduli, on average, than that comparison shows.", "properties": {"density": {"bar": "missed, with an error in a change of 9%, against a bar of 5.5% and 80% for predicting no change", "least_change_taken_as_resolved": "10%"}, "Young's modulus": {"bar": "unchecked", "least_change_taken_as_resolved": "22%"}}}, "atoms_in_the_cell": {"B": 36, "Ni": 62}, "density_g_per_cm3": 7.798, "youngs_modulus_gpa": 166.195, "mean_coordination": 11.673, "mean_bond_length_angstrom": 2.303, "formation_energy_ev_per_atom": -0.189, "bulk_modulus_gpa": 238.099, "shear_modulus_gpa": 60.056, "failures": [], "structure_from_the_learned_potential": {"cubic_cell_side_angstrom": 9.513, "positions_angstrom": {"B": [[7.066, 0.459, 3.93], [1.049, 6.312, 6.676], [4.117, 5.063, 3.886], [3.25, 7.767, 4.835], [4.474, 3.951, 0.164], [2.308, 2.301, 1.728], [5.537, 2.468, 6.989], [4.362, 5.701, 7.06], [7.446, 9.003, 7.696], [0.021, 0.065, 1.4], [8.105, 7.405, 8.656], [0.923, 0.471, 4.388], [2.493, 3.549, 6.174], [7.1, 3.344, 4.563], [4.393, 1.766, 4.119], [9.307, 2.53, 6.601], [2.72, 7.731, 0.028], [7.552, 3.953, 8.901], [0.516, 6.77, 2.863], [1.48, 3.066, 3.248], [8.329, 3.77, 1.779], [3.705, 9.499, 7.085], [1.146, 8.107, 6.817], [6.843, 7.144, 5.639], [8.299, 7.148, 4.628], [5.04, 5.637, 0.863], [1.279, 8.575, 0.586], [6.415, 1.356, 1.103], [6.264, 5.644, 6.559], [4.953, 0.554, 0.452], [6.917, 7.702, 1.86], [1.217, 4.94, 9.495], [9.365, 5.716, 4.249], [0.106, 1.567, 8.259], [7.083, 4.321, 3.044], [3.717, 8.715, 3.077]], "Ni": [[0.708, 6.909, 8.574], [7.351, 3.532, 6.618], [7.418, 5.32, 4.916], [0.284, 1.457, 2.774], [9.084, 9.23, 8.882], [0.187, 0.399, 6.466], [3.257, 6.781, 3.205], [8.762, 7.648, 6.657], [1.918, 4.898, 7.673], [8.379, 1.765, 4.947], [8.233, 2.131, 0.49], [5.94, 2.489, 8.943], [0.762, 3.637, 1.517], [1.415, 8.583, 2.751], [3.98, 3.642, 7.658], [6.205, 7.4, 7.559], [5.305, 0.523, 2.73], [2.733, 1.126, 3.358], [3.558, 4.674, 1.901], [3.609, 5.995, 9.061], [7.787, 1.449, 7.596], [3.775, 1.816, 6.087], [1.992, 9.194, 8.207], [8.855, 8.94, 4.051], [1.773, 2.241, 7.476], [3.143, 9.483, 1.221], [6.416, 4.086, 1.138], [7.683, 0.024, 2.05], [4.614, 9.224, 4.95], [6.532, 7.982, 3.735], [7.267, 2.245, 2.753], [1.709, 6.444, 1.25], [4.313, 2.298, 1.391], [2.556, 3.408, 0.027], [5.306, 3.452, 3.388], [2.307, 9.31, 5.617], [6.612, 9.005, 0.014], [4.944, 6.633, 5.179], [3.117, 7.375, 6.912], [6.816, 6.521, 0.411], [7.109, 9.127, 5.751], [6.026, 1.802, 5.156], [1.546, 5.097, 3.448], [9.007, 3.798, 3.676], [0.393, 4.559, 5.88], [3.716, 1.379, 8.631], [5.591, 0.484, 7.348], [8.024, 5.618, 7.683], [8.061, 6.091, 2.703], [3.139, 3.363, 4.266], [1.082, 7.242, 4.88], [8.986, 7.655, 1.209], [9.417, 3.577, 8.338], [1.216, 1.282, 0.385], [5.175, 4.202, 5.68], [8.82, 5.222, 0.49], [4.322, 8.5, 8.765], [1.199, 2.295, 5.095], [2.875, 5.434, 5.512], [5.788, 4.954, 8.413], [5.636, 5.809, 2.773], [4.867, 7.726, 1.526]]}}, "structure_relaxed_by_dft": {"cubic_cell_side_angstrom": 9.501, "positions_angstrom": {"B": [[7.053, 0.445, 3.908], [1.142, 6.309, 6.659], [4.112, 5.057, 3.89], [3.229, 7.795, 4.776], [4.458, 3.922, 0.151], [2.311, 2.354, 1.782], [5.528, 2.466, 6.981], [4.388, 5.713, 7.047], [7.482, 8.953, 7.69], [0.04, 0.067, 1.423], [8.124, 7.388, 8.682], [0.888, 0.504, 4.376], [2.524, 3.527, 6.149], [7.119, 3.326, 4.572], [4.409, 1.728, 4.114], [9.297, 2.497, 6.6], [2.71, 7.714, 0.07], [7.534, 3.943, 8.908], [0.453, 6.809, 2.907], [1.474, 3.103, 3.256], [8.32, 3.801, 1.772], [3.691, 9.489, 7.075], [1.152, 8.114, 6.802], [6.82, 7.119, 5.652], [8.281, 7.15, 4.626], [5.004, 5.613, 0.848], [1.267, 8.568, 0.597], [6.404, 1.361, 1.104], [6.257, 5.615, 6.547], [4.938, 0.546, 0.463], [6.926, 7.69, 1.842], [1.244, 4.961, 9.5], [9.327, 5.731, 4.257], [0.101, 1.568, 8.251], [7.074, 4.304, 3.04], [3.675, 8.734, 3.108]], "Ni": [[0.805, 6.939, 8.566], [7.35, 3.548, 6.602], [7.357, 5.327, 4.861], [0.278, 1.496, 2.746], [9.068, 9.254, 8.9], [0.179, 0.377, 6.459], [3.284, 6.772, 3.162], [8.766, 7.58, 6.66], [1.875, 4.846, 7.669], [8.401, 1.729, 4.925], [8.22, 2.192, 0.494], [5.952, 2.462, 8.936], [0.774, 3.711, 1.533], [1.445, 8.573, 2.745], [3.953, 3.652, 7.646], [6.189, 7.383, 7.56], [5.295, 0.492, 2.708], [2.729, 1.112, 3.366], [3.524, 4.626, 1.913], [3.566, 5.973, 9.036], [7.768, 1.434, 7.549], [3.786, 1.821, 6.059], [1.984, 9.194, 8.206], [8.846, 8.902, 3.98], [1.773, 2.211, 7.447], [3.144, 9.463, 1.213], [6.365, 4.063, 1.16], [7.679, 0.034, 2.011], [4.625, 9.21, 4.958], [6.523, 7.946, 3.72], [7.264, 2.232, 2.763], [1.688, 6.431, 1.297], [4.31, 2.292, 1.404], [2.538, 3.361, 0.025], [5.315, 3.435, 3.399], [2.304, 9.36, 5.593], [6.589, 8.995, 0.001], [4.921, 6.62, 5.156], [3.103, 7.389, 6.838], [6.783, 6.486, 0.411], [7.136, 9.079, 5.736], [6.049, 1.778, 5.153], [1.538, 5.127, 3.497], [8.995, 3.804, 3.689], [0.305, 4.582, 5.906], [3.752, 1.382, 8.594], [5.593, 0.449, 7.319], [8.0, 5.604, 7.683], [8.05, 6.034, 2.649], [3.149, 3.357, 4.234], [1.105, 7.269, 4.887], [8.976, 7.656, 1.22], [9.412, 3.566, 8.323], [1.221, 1.306, 0.402], [5.152, 4.164, 5.679], [8.821, 5.243, 0.447], [4.305, 8.472, 8.738], [1.191, 2.332, 5.085], [2.858, 5.401, 5.531], [5.775, 4.913, 8.4], [5.603, 5.792, 2.767], [4.859, 7.722, 1.526]]}}, "run_times": ["tight r²SCAN relaxation in our DFT code, 6 runs (98 to 102 atoms): 14 to 35 s each on 16 vCPUs (AMD EPYC, Intel Xeon).", "r²SCAN relaxations in our DFT code at a strain of each sign, 22 runs (98 to 102 atoms): 27 to 55 s each on 16 vCPUs (AMD EPYC, Intel Xeon)."]}